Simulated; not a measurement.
{"formula": "V2O3F3", "space_group": "P1", "property": "band gap", "method": {"name": "HSE06, without phonons or spin–orbit coupling", "program": "dft", "known_error": "In our tests on seven magnetic oxides of Ti or V, HSE06's gap was 0.9 to 2.2 eV wider than the measured one."}, "notes": ["Whether the gap is direct is judged in the zone of the magnetic cell, which is twice as large as the crystal's primitive cell and folds its bands.", "Excitations within a partly filled d shell can absorb light far below this gap.", "The remaining notes are on the crystal's structure and ground state.", "r²SCAN+U can choose the wrong magnetic order, or give one to a crystal that really has none.", "A U can give moments to a compound with one d electron that really has none, as it does the metal SrVO₃, and VO₂, whose ions really pair."], "caution": "The crystal's structure or ground state is in some doubt; see the notes after the results.", "values": {"band_gap_eV": 2.93, "gap_type": "indirect, but nearly direct", "least_direct_gap_eV": 2.95, "sizes_of_the_largest_moments_within_atomic_spheres_μB": {"V": 0.7, "O": 0.11}}, "structure": {"cell": {"a": 5.11, "b": 5.175, "c": 5.269, "alpha": 60.15, "beta": 88.24, "gamma": 59.7}, "sites": [["V", "1a", 0, 0, 0], ["V", "1a", 0.4961, 0.9881, 0.5217], ["O", "1a", 0.146, 0.0537, 0.2204], ["O", "1a", 0.2335, 0.064, 0.7147], ["O", "1a", 0.7937, 0.9183, 0.7086], ["F", "1a", 0.3146, 0.4781, 0.2035], ["F", "1a", 0.6366, 0.4939, 0.7181], ["F", "1a", 0.7194, 0.8965, 0.2228]], "relaxed_in": "r²SCAN+U (U = 1 eV on V)", "starting_structure": "a calculated one from the Materials Project"}, "ground_state": {"method": "r²SCAN+U", "program": "dft", "energy_above_hull_meV_per_atom": 23, "band_gap_eV": 1.5, "magnetic_order": "antiferromagnetic"}, "notes_on_the_results": {"notes": ["The remaining notes are on the crystal's structure and ground state.", "Another structure of this formula, one from the Materials Project in space group P1 too but with its atoms arranged differently, lies 11 meV per atom below the crystal."]}, "run_times": {"this_property": ["HSE06 single point with band energies (16 atoms, 32 k-points, bands at 2 k-points, spin-polarised): 36 s on 16 vCPUs (AMD EPYC)."]}}